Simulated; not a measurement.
{"formula": "UFeAs2", "space_group": "P4/nmm", "property": "plasma frequency and Fermi velocity", "method": {"name": "r²SCAN", "program": "The DFT code and BoltzTraP2 26.3.1", "known_error": "In our tests on 28 metals, its plasma frequencies missed the measured ones by 13% in the median and were mostly too high, most of all in the magnets Fe and FeSn, at 1.7 and 2.6 times the measured."}, "notes": ["BoltzTraP2 interpolated the bands from 468 irreducible k-points. The sums over the Fermi surface are at 300 K, without spin–orbit coupling. The plasma frequency is Drude's, unscreened. All electrons are taken to have one mean free path λ, which isn't calculated. Correlations that make electrons heavier are left out.", "In reality an actinide's 5f bands are much changed by spin–orbit coupling and by correlation, which are left out, so these figures are only a rough guide wherever those bands reach the Fermi level.", "These are the figures of the magnetic order that is given, and can change much with that order.", "The remaining notes are on the crystal's structure and ground state.", "A partly filled 5f shell has several states in r²SCAN, and a calculation can end in one that is up to 0.1 eV per atom above the lowest, with another gap and another ranking of the magnetic orders. In our tests, r²SCAN's volumes for metals with moments on uranium ran from 4% too small to 7% too large.", "DFT can miss strong correlation in the 5f bands of uranium, so the real states at the Fermi level may be quite different.", "In square sheets of Fe in tetrahedra, r²SCAN gives moments that are too large, and often a gap. Real crystals with such sheets are mostly metals, with smaller moments or, as in FeSe and LiFeAs, no magnetic order.", "r²SCAN can give a metal moments that are too large, or that the real one lacks, and can choose the wrong order."], "caution": "The crystal's structure or ground state is in some doubt; see the notes after the results.", "structure": {"origin_choice": 2, "cell": {"a": 3.966, "c": 9.575}, "sites": [["U", "2c", 0.25, 0.25, 0.2634], ["Fe", "2a", 0.75, 0.25, 0], ["As", "2b", 0.75, 0.25, 0.5], ["As", "2c", 0.25, 0.25, 0.8374]], "relaxed_in": "r²SCAN", "starting_structure": "a calculated one from the Materials Project"}, "values": {"plasma_frequency_eV": 2.08, "rms_fermi_velocity_1e5_m_per_s": 3.81, "resistivity_times_mean_free_path_1e-16_ohm_m2": 50.5, "lowest_plasma_frequency_eV": 0.56, "highest_plasma_frequency_eV": 2.52, "resistivity_times_mean_free_path_along_best_axis_1e-16_ohm_m2": 34.8, "resistivity_times_mean_free_path_along_worst_axis_1e-16_ohm_m2": 524}, "ground_state": {"method": "r²SCAN", "program": "dft", "energy_above_hull_meV_per_atom": 0, "magnetic_order": "antiferromagnetic"}, "notes_on_the_results": {"notes": ["The plasma frequency is 2.52 eV in the ab plane and 0.56 along c, with a root mean square of 2.08. On their own k-mesh, these sums have 0.22 states per eV and atom at the Fermi level.", "The resistivity times λ is 34.8 × 10⁻¹⁶ Ω m² in the ab plane and 524 along c, with a harmonic mean of 50.5.", "The remaining notes are on the crystal's structure and ground state.", "The ground state's moments on uranium are the spins alone, without the orbital moments that spin–orbit coupling brings. The real moments on uranium, and their order, may be quite different, and in many such metals they vanish."]}, "run_times": {"this_property": ["r²SCAN single point with band energies, 7 runs (16 atoms, 324 k-points, spin-polarised): from 33 s (bands at 44 k-points) to 2.4 min (bands at 468 k-points) on 16 vCPUs (AMD EPYC), summing to 10 min.", "BoltzTraP2, band interpolation and Boltzmann transport, 4 runs (16 atoms): from 4 s (20 bands, 44 irreducible k-points) to 8 s (20 bands, 468 irreducible k-points) on 4 vCPUs (Intel Xeon), summing to 22 s.", "Together these used 2.8 vCPU-hours."]}}